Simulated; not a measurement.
{"formula": "Cs2CaCdI6", "space_group": "P-3m1", "property": "electric field gradients and quadrupole couplings", "method": {"name": "r²SCAN+rVV10", "program": "dft", "known_error": "In our tests on 74 crystals, 83 quadrupole couplings of various elements lay typically 10% from the measured ones, and within 25% four times in five, though small ones can be far off."}, "notes": ["The gradients are for atoms at rest. Vzz is the tensor's principal value of largest size. A coupling is the size of eQVzz/h, for the isotope's tabulated quadrupole moment Q (Stone, IAEA, INDC(NDS)-0833, 2021).", "Spin–orbit coupling is left out, which can move the gradients at and beside I. In our tests it moved some heavy elements' by next to nothing, and Bi's in Bi₂Se₃ by over half.", "The remaining notes are on the crystal's structure and ground state.", "The gap of a halide in r²SCAN+rVV10 is typically 25 to 35% too narrow, by our tests.", "With spin–orbit coupling a gap in r²SCAN+rVV10 is usually too narrow, so it needn't be nearer the real one than the gap without."], "structure": {"cell": {"a": 8.308, "c": 7.176}, "sites": [["Cs", "2d", "1/3", "2/3", 0.2574], ["Ca", "1a", 0, 0, 0], ["Cd", "1b", 0, 0, 0.5], ["I", "6i", 0.1706, 0.8294, 0.7402]], "relaxed_in": "r²SCAN+rVV10", "starting_structure": "a calculated one from the Alexandria database"}, "values": {"sites": {"Cs": {"Vzz_1e21_V_per_m2": 1.99, "asymmetry": 0.0, "isotope": "133Cs", "quadrupole_coupling_size_MHz": 0.165, "highest_NQR_line_MHz": 0.035}, "Ca": {"Vzz_1e21_V_per_m2": -0.114, "asymmetry": 0.0, "isotope": "43Ca", "quadrupole_coupling_size_MHz": 0.112, "highest_NQR_line_MHz": 0.024}, "Cd": {"Vzz_1e21_V_per_m2": -0.38, "asymmetry": 0.0}, "I": {"Vzz_1e21_V_per_m2": 18.8, "asymmetry": 0.56, "Vzz_axis": "towards a neighbouring Cd", "isotope": "127I", "quadrupole_coupling_size_MHz": 313, "highest_NQR_line_MHz": 89.0}}}, "ground_state": {"method": "r²SCAN+rVV10", "program": "dft", "energy_above_hull_meV_per_atom": 7, "magnetic_order": "none"}, "notes_on_the_results": {"notes": ["By Löwdin's projections, I's p orbital along the axis of Vzz holds 1.77 electrons, and the two across it 1.84 each on average. These counts move charge from anions to cations, so they compare only between sites with like neighbours, and to about 0.03 electron. In our tests an imbalance of under 0.2 electron followed the gradient poorly."]}, "run_times": {"this_property": ["r²SCAN+rVV10 single point with electric field gradients (10 atoms, 150 k-points): 41 s on 4 vCPUs (Intel Xeon).", "r²SCAN+rVV10 single point (10 atoms, 150 k-points): 64 s on 4 vCPUs (Intel Xeon).", "Together these used 7.0 vCPU-minutes."]}}